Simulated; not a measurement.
{"subject": "Diffusion of one Mo adatom on two layers of pseudomorphic Al on Ru(0001)", "series": ["Adatoms on two layers of pseudomorphic Al on Ru(0001), in which the adatom changes", "Mo adatoms on Ru(0001), with a pseudomorphic cap beneath them, in which the cap changes"], "substrate": "The cell has Al₃₂Ru₄₈ and one adatom, in 10.79 × 10.79 Å at 60°, and is 24.0 Å high. It was cut from the hcp crystal (a = 2.697 Å in r²SCAN+rVV10, and r²SCAN+rVV10's c/a of 1.577), with close-packed rows along x, and its lowest 32 atoms are held. The added element's arrangement is a chosen model, begun on the sites that continue the metal's own stacking, and wasn't compared with others, such as mixed, clustered or misfitted ones. The clean slab was relaxed in each semilocal method, also from one random shake, which found nothing lower by over 0.02 eV. No other reconstruction was tried, whatever the real face does.", "method": {"r²SCAN+rVV10": "Plane-wave PAW in the DFT code, with a cutoff of 450 eV (the middle of a smooth one), 3 × 3 k-points centred on Γ, Gaussian smearing of 0.15 eV extrapolated to zero, and a dipole correction. Spin is collinear, with a free moment. Each site and saddle is converged to 0.03 eV/Å on DFT's own forces, and each saddle's DFT curvature along its path is negative or nearly zero, unless a doubt says otherwise. Forces had an SCF tolerance of 1e-6 eV an atom, which is looser than the default. Each energy had the default, and the program's search for lower electronic states.", "PBEsol": "Converged in the same way at its own lattice constant (-0.2%), with a cutoff of 420 eV. Its points began at r²SCAN+rVV10's, and it had no search of its own for other sites or paths.", "RPBE": "Converged in the same way at its own lattice constant (+1.4%), with a cutoff of 420 eV. r²SCAN+rVV10's points didn't give its barriers, so it had a search of its own, from those paths.", "search": "The learned potential PET-MAD-S v1.6.0, corrected to this case's 40 r²SCAN+rVV10 points, proposed the structures. From 6 unlike places it found 0 sites and traced 0 paths between sites. Exchange with the surface's atoms isn't covered. Every energy here is DFT's, but which sites a saddle joins, and the stability of each point in other directions, rest on that corrected potential.", "left_out": "The energies have no zero-point or thermal part, and no spin–orbit coupling. The cell is neutral, and the surface has no defects but those named."}, "known_errors": ["No measurement on a strained, capped, alloyed or partly covered metal was compared. Against 87 measured barriers on flat faces, mostly of metals, r²SCAN+rVV10's median error is 26% (0.08 eV), more often too high than too low, which misses our mark of 20%. Between cases that share an adatom or a substrate and differ by over 0.1 eV, it has the right order in 169 of 186 pairs, with a mean error of 47% of the mean difference. The measurements have errors too, and those of different laboratories sometimes differ severalfold. On the 67 that all three have, the median errors are 25% in r²SCAN+rVV10, 26% in PBEsol and 19% in RPBE.", "Against 26 measured adsorption energies of metal atoms, nearly all on metals, r²SCAN+rVV10's median error is 26% (0.53 eV; always guessing the measured median gives 15%), and it binds too strongly in 21. That misses our mark of 10%.", "A harder search from other starts, begun on another potential, was made for 24 random cases of this sort. It changed none of 31 barriers by over 0.03 eV, and 2 more had a value in only one of the searches. Rearranged structures are only met by chance, and it met one over 0.1 eV below the usual search's lowest in 1 of those cases. In one its lowest site was 1.6 eV (20%) higher.", "In 15 random cases on flat metals, two more layers with a finer k-mesh and more vacuum changed barriers by a mean of 0.01 eV (2% of their mean size) and at most 0.03 eV, and adsorption energies by a mean of 0.04 eV (1% or less of their mean size) and at most 0.14 eV. In 1 case the larger cell gave no barrier. In one more the two cells' lowest sites were unlike structures, 2.8 eV apart.", "In 11 random cases on flat metals, a wider cell changed barriers by a mean of 0.01 eV (3% of their mean size) and at most 0.07 eV, and adsorption energies by a mean of 0.04 eV (1% of their mean size) and at most 0.11 eV. In one more the two cells' lowest sites were unlike structures, 1.1 eV apart."], "meanings": "An adsorption energy is from the clean slab and the free atom, and is negative where the atom binds. A barrier for hopping is the highest saddle on the lowest route that was found from the adatom's lowest site to a copy of it, less that site's energy. A structure counts as rearranged, and not as a site, if an atom of the slab has left its place, or if the adatom lies over 2 Å below where it would touch the slab from above (by covalent radii).", "not_found": ["r²SCAN+rVV10 has no barrier for hopping in the easiest direction, as the starts that were followed sank or reacted on the learned potential. That is no proof that DFT has no site on the surface.", "RPBE has no barrier for hopping in the easiest direction, as the starts that were followed sank or reacted on the learned potential. That is no proof that DFT has no site on the surface.", "The adsorption energy in the rearranged structure isn't given in r²SCAN+rVV10 and PBEsol, as the whole top layer has slid in that structure, to a stacking that is about 2 eV lower with no adatom."], "clean_surface": {"work_function_eV": {"r²SCAN+rVV10": 4.02, "PBEsol": 3.97, "RPBE": 3.86}}, "free_atom": {"moment_muB": {"r²SCAN+rVV10": 6.0, "PBEsol": 6.0, "RPBE": 6.0}}, "run_times": ["r²SCAN+rVV10 relaxation of a bulk metal in the DFT code (2 atoms): 12 s on 8 vCPUs (AMD EPYC).", "r²SCAN+rVV10 relaxation of a clean slab (80 atoms): 360 s on 16 vCPUs (AMD EPYC).", "search for sites and paths on the learned potential PET-MAD-S v1.6.0 (81 atoms): 439 s on 8 vCPUs (Intel Xeon).", "r²SCAN+rVV10 single points that steer the search in the DFT code, 10 runs (81 atoms): 99 to 646 s each on 16 vCPUs (AMD EPYC, AMD EPYC 9755, Intel Xeon).", "search for sites and paths on the learned potential PET-MAD-S v1.6.0, corrected to the DFT points so far, 6 runs (81 atoms): 78 to 3,212 s each on 8 vCPUs (AMD EPYC, Intel Xeon).", "r²SCAN+rVV10 points that settle a minimum, and its search for lower states, in the DFT code, 3 runs (81 atoms): 779 to 3,390 s each on 16 vCPUs (Intel Xeon).", "r²SCAN+rVV10 points that settle a saddle, and its search for lower states, in the DFT code, 2 runs (81 atoms): 476 to 4,122 s each on 16 vCPUs (AMD EPYC, Intel Xeon).", "r²SCAN+rVV10 single point of a clean slab, with the search for lower states, in the DFT code (80 atoms): 517 s on 16 vCPUs (AMD EPYC).", "r²SCAN+rVV10 states of a free atom in the DFT code (1 atoms): 25 s on 8 vCPUs (AMD EPYC).", "PBEsol relaxation of a bulk metal in the DFT code (2 atoms): 8 s on 8 vCPUs (AMD EPYC).", "PBEsol relaxation of a clean slab, 2 runs (80 atoms): 20 to 156 s each on 16 vCPUs (AMD EPYC).", "PBEsol single point of a clean slab, with the search for lower states, in the DFT code (80 atoms): 329 s on 16 vCPUs (AMD EPYC).", "PBEsol states of a free atom in the DFT code (1 atoms): 10 s on 8 vCPUs (AMD EPYC).", "PBEsol points that settle a minimum, and its search for lower states, in the DFT code (81 atoms): 592 s on 16 vCPUs (AMD EPYC).", "RPBE relaxation of a bulk metal in the DFT code (2 atoms): 8 s on 8 vCPUs (AMD EPYC).", "RPBE relaxation of a clean slab, 2 runs (80 atoms): 16 to 174 s each on 16 vCPUs (AMD EPYC).", "RPBE single point of a clean slab, with the search for lower states, in the DFT code (80 atoms): 326 s on 16 vCPUs (AMD EPYC).", "RPBE states of a free atom in the DFT code (1 atoms): 9 s on 8 vCPUs (AMD EPYC).", "RPBE points that settle a minimum, and its search for lower states, in the DFT code, 2 runs (81 atoms): 429 to 752 s each on 16 vCPUs (Intel Xeon 6975P-C).", "RPBE single points that steer the search in the DFT code, 5 runs (81 atoms): 29 to 134 s each on 16 vCPUs (AMD EPYC, AMD EPYC 9755, Intel Xeon).", "search for sites and paths on the learned potential PET-MAD-S v1.6.0, corrected to the DFT points so far (81 atoms): 329 s on 16 vCPUs (AMD EPYC)."]}